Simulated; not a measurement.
{"formula": "Lu6IrO12", "space_group": "R-3", "property": "vacancy", "of": {"defect": "Lu vacancy", "charge": 0}, "method": {"name": "r²SCAN supercell, relaxed in a fixed cell", "program": "dft", "known_error": "In 25 pure metals the vacancy's energy was 0.3 eV from the measured one on average and up to 1.1 eV off, and five vacancies other than O's in compounds with a gap were 0.2 to 1.1 eV too low; no alloy or metallic compound was checked, and of magnetic compounds only two oxides, whose O vacancies were 0.3 and 0.9 eV too high."}, "notes": ["It is in an antiferromagnetic supercell of 114 atoms that repeats every 9.6 Å.", "In the compound the chemical potential of Lu is at most its element's, and wherever it is lower, the vacancy costs less by as much.", "Only the neutral defect was calculated, though in a crystal with a gap a charged one may cost less.", "The values leave out spin–orbit coupling.", "The remaining notes are on the crystal's structure and ground state.", "With spin–orbit coupling a gap in r²SCAN is usually too narrow, so it needn't be nearer the real one than the gap without.", "The magnetic orders were compared without spin–orbit coupling, which is strong on Ir, and can change which is lowest.", "r²SCAN can choose the wrong magnetic order, or give one to a crystal that really has none."], "caution": "The crystal's structure or ground state is in some doubt; see the notes after the results.", "structure": {"cell": {"a": 9.59, "c": 9.107}, "sites": [["Lu", "18f", 0.0408, 0.2541, 0.6431], ["Ir", "3a", 0, 0, 0], ["O", "18f", 0.0311, 0.2217, 0.399], ["O", "18f", 0.0381, 0.1879, 0.8871]], "relaxed_in": "r²SCAN", "starting_structure": "a guess, made by putting other elements into another crystal's structure, and relaxing or resizing it with learned potentials"}, "values": {"formation_energy_with_its_atom_put_in_its_element_eV": 13.39, "the_same_with_no_atom_moved_eV": 14.69, "element_as": "hcp Lu (space group P6_3/mmc, ferromagnetic in r²SCAN, unlike the real metal; the moments lower that metal by about 25 meV per Lu atom)", "change_of_net_moment_muB": 1.0}, "ground_state": {"method": "r²SCAN", "program": "dft", "energy_above_hull_meV_per_atom": 0, "magnetic_order": "antiferromagnetic"}, "notes_on_the_results": {"notes": ["A magnetic order or a slight distortion makes its Lu atoms unlike, and this is the cheapest that was calculated.", "Relaxing moves the nearest atoms: 6 O by between 0.70 Å inwards and 0.37 Å outwards. That counts only the distance from the site, and the whole move is up to 1.20 Å. The distances that shorten by 0.4 Å or more, to under 3.6 Å, are 1 O–O from 2.71 to 1.35 Å, 1 Lu–O from 4.32 to 3.23 Å, 1 Lu–O from 4.29 to 3.39 Å, 1 O–O from 3.58 to 2.93 Å and 1 O–O from 3.73 to 3.03 Å.", "The crystal's gap in r²SCAN is 0.87 eV, and the vacancy leaves 1.0 empty states in it, about 0.6 eV above the valence band. Further empty levels lie down to about 0.2 eV under the conduction band, and its filled levels lie up to about 0.2 eV above the valence band.", "A learned potential (PET-OMat) gave DFT its first guesses. It also pushed the atoms around this vacancy to look for other minima, and the lowest that it reached in that way led DFT to the form that counts. Such a search can miss a still lower one. 24 further starting structures for DFT had a new bond between two of the vacancy's anions, or one anion moved into the empty site. Those gave no clearly lower form. Also relaxed: another Lu from a pushed guess, 0.06 eV higher (its largest move is O's 1.22 Å, its shortest new contact is O–O at 1.34 Å and its highest filled level lies about 0.3 eV above the valence band); Lu from its first guess, 0.15 eV higher (its largest move is O's 0.27 Å); Lu from a starting structure with bonded anions, 0.15 eV higher (its largest move is O's 0.89 Å, its shortest new contact is O–O at 1.50 Å and its highest filled level lies about 0.3 eV above the valence band); another Lu from its first guess, 0.17 eV higher; another Lu from a starting structure with bonded anions, 0.17 eV higher; a third Lu from its first guess, 0.19 eV higher; a third Lu from a starting structure with bonded anions, 0.25 eV higher; Lu from a starting structure with an anion in the empty site, 0.28 eV higher; Lu from a starting structure with bonded anions, 0.34 eV higher; a third Lu from a starting structure with bonded anions, 0.35 eV higher; another Lu from a starting structure with bonded anions, 0.39 eV higher; a third Lu from a starting structure with an anion in the empty site, 0.48 eV higher; and 11 more.", "The remaining notes are on the crystal's structure and ground state.", "The ground state's band edges weren't searched for again with spin–orbit coupling, so its gap with that may be too wide.", "Without a U, the gap in r²SCAN of a compound with moments on an open d shell can be several times too narrow."]}, "run_times": {"this_property": ["The learned potential PET-OMat, relaxations of a supercell with a vacancy (113 atoms, 3 defect positions): 2.4 min on 16 vCPUs (Intel Xeon).", "r²SCAN relaxation in a fixed cell, 31 runs (12 k-points, spin-polarised): from 7.5 min (114 atoms, 6 steps) to 22 min (113 atoms, 21 steps) on 16 vCPUs (AMD EPYC), summing to 7.2 h.", "r²SCAN single point, 9 runs (spin-polarised): from 28 s (38 atoms, 36 k-points) to 11 min (113 atoms, 36 k-points) on 16 vCPUs (AMD EPYC), summing to 54 min.", "Together these used 130 vCPU-hours.", "Its runs, timed or not, include those on the perfect crystal, but not any shared ones behind its element's energy."]}}